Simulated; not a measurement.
{"formula": "K3OBr", "space_group": "Pm-3m", "property": "lattice thermal conductivity", "of": {"temperature_K": 300}, "method": {"name": "harmonic phonons by finite displacements in r²SCAN+rVV10", "program": "Our DFT code for the forces and phonopy 4.13 for the interpolation, with our own scripts for the force constants and sums", "known_error": "In our tests of r²SCAN, 11 of 136 crystals with a measured structure had an imaginary mode, and in 7 crystals whose lowest mode was at 20i to 73i cm⁻¹, VASP's lay within 9 cm⁻¹ of it."}, "notes": ["The remaining notes are on the crystal's structure and ground state.", "The gap in r²SCAN+rVV10 is typically 20 to 30% too narrow, by our tests."], "caution": "Some of these results are doubtful; see the notes after them.", "values": {"conductivity_W_per_m_K": null}, "structure": {"cell": {"a": 5.149}, "sites": [["K", "3c", 0, 0.5, 0.5], ["O", "1b", 0.5, 0.5, 0.5], ["Br", "1a", 0, 0, 0]], "relaxed_in": "r²SCAN+rVV10", "starting_structure": "a calculated one from the Materials Project"}, "ground_state": {"method": "r²SCAN+rVV10", "program": "our DFT code", "energy_above_hull_meV_per_atom": 3, "magnetic_order": "none"}, "notes_on_the_results": {"notes": ["No conductivity was calculated, since the Boltzmann equation needs every phonon to be real.", "There are imaginary modes at 3 of the 10 wavevectors that were calculated. The lowest calculated mode is 21i cm⁻¹ at R. It has 100% of its kinetic energy on K. K moves furthest. So the crystal would probably distort at 0 K, unless zero-point motion prevents it. Heat can make such a structure stable, which harmonic phonons can't show."]}, "run_times": {"this_property": ["Our DFT code, r²SCAN+rVV10 single point, 5 runs (5 atoms, 256 k-points): 7 to 17 s each on 4 vCPUs (AMD EPYC), summing to 73 s.", "Our DFT code, r²SCAN+rVV10 single point, 20 runs: from 8 s (10 atoms, 128 k-points) to 25 s (20 atoms, 64 k-points) on 16 vCPUs (AMD EPYC), summing to 5.9 min.", "Our DFT code, r²SCAN DFPT permittivity and Born charges with their ground state (5 atoms, 256 k-points, further k-points of its own for the field's response): 19 s on 4 vCPUs (AMD EPYC).", "phonopy, phonon spectrum and thermal properties from given force constants (5 atoms): 2 s on 4 vCPUs (AMD EPYC).", "phonopy, phonon density of states from given force constants (5 atoms): 3 s on 4 vCPUs (AMD EPYC).", "Together these used 1.7 vCPU-hours."]}}